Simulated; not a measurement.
{"formula": "MgSn2O5", "space_group": "Cmcm", "property": "point defect", "of": {"defect": "interstitial H"}, "method": {"name": "r²SCAN supercell at one k-point, searched from several starting structures in PBEsol, corrected for its size, and set against HSE06's band edges", "program": "VASP 6.6.1, with our DFT code for the band edges and the permittivity, and pydefect 0.10.1 for the correction", "known_error": "Hydrogen's levels were 0.07 eV from measured ones on average in eight semiconductors, though in wide gaps it came out deep where a shallow state is also seen; formation energies were 0.5 eV off for Schottky and Frenkel pairs, nearly all in halides, and a like calculation of neutral oxygen vacancies was 0.8 eV off."}, "notes": ["Charges from +1 to −1 were calculated, in a supercell of 80 atoms whose images lie 10.2 Å apart. There, at one mean-value k-point, away from Γ, VASP relaxed eleven defect structures with PBEsol, and then, with r²SCAN, the best at each charge that the defect held. A relaxation stops, often at its first step in the second functional, once it is predicted to gain under 4 meV more in the first or 8 meV in the second, and that gain is counted. One that runs out of steps may have up to 50 meV left. The size correction (after Kumagai and Oba) uses a static permittivity of 8.1 to 10.8 by axis.", "Only its likeliest places were calculated, so a lower one may have been missed. Only the nearest neighbours are listed, so longer bonds may be left out. HSE06 often makes so wide a gap too narrow, by a few tenths of an eV or, in the widest, by over 2 eV, so levels may lie further from one edge or both than is given, and one just inside the true gap may be missed. The edges' error also passes into the formation energies of charged states, and of those with a shallow or localised carrier.", "The remaining notes are on the crystal's structure and ground state.", "The gap in r²SCAN is typically 20 to 30% too narrow, by our tests."], "caution": "Some of these results are doubtful; see the notes after them.", "structure": {"cell": {"a": 3.941, "b": 10.319, "c": 10.214}, "sites": [["Mg", "4c", 0, 0.1877, 0.25], ["Sn", "8f", 0, 0.1356, 0.5666], ["O", "4c", 0, 0.7745, 0.25], ["O", "8f", 0, 0.0516, 0.1151], ["O", "8f", 0, 0.3059, 0.0642]], "relaxed_in": "r²SCAN", "starting_structure": "a calculated one from the Materials Project"}, "values": {"host_band_gap_eV": 3.6, "stable_charges": [1, 0], "transition_levels": [{"charges": "+1/0", "above_valence_band_eV": 3.55, "below_conduction_band_eV": 0.05, "kind": "shallow donor"}], "formation_energy_with_fermi_level_at_valence_band_top_eV": {"+1": -2.32, "0": 1.23}, "formation_energy_with_fermi_level_in_mid_gap_eV": -0.52, "growth_for_these_energies": {"favours_the_defect": "most", "chemical_potentials_from_elements_at_0_K_eV": {"H": -0.71}, "in_equilibrium_with": ["H₂ gas at 1000 K and 1 bar"]}}, "ground_state": {"method": "r²SCAN", "program": "our DFT code", "energy_above_hull_meV_per_atom": 57, "magnetic_order": "none"}, "notes_on_the_results": {"notes": ["Aligned by the mean electrostatic potential, HSE06's valence-band top lies 0.76 eV below r²SCAN's, and its conduction-band bottom 0.21 eV above r²SCAN's, whose gap is 2.62 eV with the supercell's settings. These values leave out spin–orbit coupling, which hardly changes the ground state's gap. Unless it is said below, a deep level stays put while those edges move, so its depth changes by that edge's shift.", "The level (+1/0) is shallow: no deeper state of its electron was found by a search that began in PBEsol, and a hydrogen-like model with a calculated band mass of 0.3 free-electron masses binds it by roughly 0.048 eV.", "At a charge of +1, it has 1 O at 1.00 Å.", "With the Fermi level at the valence-band top, the formation energy is 6.13 eV at a charge of −1. By these runs that charge is never stable, and in a larger cell the defect may not keep it.", "H₂ is taken as no richer than at 1000 K and 1 bar, and all else is at 0 K. Steam and hydrogen's other gaseous compounds are counted only as solids at 0 K, so in a crystal that hydrogen reduces easily the true formation energy is higher. With the Fermi level less than 2.32 eV above the valence-band top its energy is below zero, so it would form until it had pushed the Fermi level back."]}, "run_times": {"this_property": ["Our DFT code, r²SCAN single point (16 atoms, 48 k-points): 13 s on 4 vCPUs (Intel Xeon Platinum 8488C).", "Our DFT code, HSE06 single point with band energies (16 atoms, 81 k-points, bands at 3 k-points): 86 s on 16 vCPUs (AMD EPYC).", "Our DFT code, r²SCAN single point with band energies (16 atoms, 96 k-points, bands at 4 k-points): 8 s on 4 vCPUs (Intel Xeon 6975P-C).", "Our DFT code, r²SCAN DFPT Γ-point phonons, permittivity and Born charges with their ground state (16 atoms, 80 k-points, further k-points of its own for the field's response): 88 s on 4 vCPUs (Intel Xeon 6975P-C).", "pydefect, finite-size charge corrections, 16 runs: 2 to 4 s each on 4 vCPUs (AMD EPYC), summing to 38 s.", "Its runs, timed or not, include those on the perfect crystal, and any on an element, but not those behind its hull of competing phases."]}}